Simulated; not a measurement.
{"formula": "Sc4GaPSe2", "space_group": "P2/m", "property": "electric field gradients and quadrupole couplings", "method": {"name": "r²SCAN", "program": "dft", "known_error": "In our tests on 74 crystals, 83 quadrupole couplings of various elements lay typically 10% from the measured ones, and within 25% four times in five, though small ones can be far off."}, "notes": ["The gradients are for atoms at rest. Vzz is the tensor's principal value of largest size. A coupling is the size of eQVzz/h, for the isotope's tabulated quadrupole moment Q (Stone, IAEA, INDC(NDS)-0833, 2021). A site's number counts its element's sites in the structure's order."], "caution": "Some of these results are doubtful; see the notes after them.", "values": {"sites": {"Sc1": {"Vzz_1e21_V_per_m2": -0.71, "asymmetry": 0.23, "isotope": "45Sc", "quadrupole_coupling_size_MHz": 3.8, "highest_NQR_line_MHz": 0.81}, "Sc2": {"Vzz_1e21_V_per_m2": 0.73, "asymmetry": 0.1, "isotope": "45Sc", "quadrupole_coupling_size_MHz": 3.86, "highest_NQR_line_MHz": 0.826}, "Ga": {"Vzz_1e21_V_per_m2": 6.78, "asymmetry": 0.19, "Vzz_axis": "along b", "isotope": "69Ga", "quadrupole_coupling_size_MHz": 28.0, "highest_NQR_line_MHz": 14.1}, "P": {"Vzz_1e21_V_per_m2": -0.48, "asymmetry": 0.57}, "Se1": {"Vzz_1e21_V_per_m2": 2.26, "asymmetry": 0.3}, "Se2": {"Vzz_1e21_V_per_m2": 2.19, "asymmetry": 0.49}}}, "structure": {"cell": {"a": 6.696, "b": 3.768, "c": 6.77, "beta": 108.61}, "sites": [["Sc", "2m", 0.2581, 0, 0.77], ["Sc", "2n", 0.2517, 0.5, 0.2414], ["Ga", "1a", 0, 0, 0], ["P", "1e", 0.5, 0.5, 0], ["Se", "1f", 0, 0.5, 0.5], ["Se", "1g", 0.5, 0, 0.5]], "relaxed_in": "r²SCAN", "starting_structure": "a calculated one from the Alexandria database"}, "ground_state": {"method": "r²SCAN", "program": "dft", "energy_above_hull_meV_per_atom": 71, "magnetic_order": "none"}, "notes_on_the_results": {"notes": ["By Löwdin's projections, Ga's p orbital along the axis of Vzz holds 0.83 electrons, and the two across it 0.98 each on average. These counts move charge from anions to cations, so they compare only between sites with like neighbours, and to about 0.03 electron. In our tests an imbalance of under 0.2 electron followed the gradient poorly.", "At Sc1, Sc2, P, Se1 and Se2, a coarser mesh of k-points may change the gradient by up to a quarter, or by 0.04 × 10²¹ V/m² where it is small."]}, "run_times": {"this_property": ["r²SCAN single point with electric field gradients, 2 runs (8 atoms): 11 s (1,152 k-points) and 73 s (2,376 k-points) on 16 vCPUs.", "r²SCAN single point (8 atoms, 560 k-points): 12 s on 16 vCPUs (AMD EPYC).", "Together these used 26 vCPU-minutes."]}}